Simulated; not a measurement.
{"material": "amorphous Ge₃₁S₄₀Te₂₉", "family": "infrared chalcogenide glasses", "design": {"base": "Te", "second": "S", "second_percent": 40, "third": "Ge", "third_percent": 31, "fourth": null, "fourth_percent": 0}, "nominal_atomic_percent": {"Ge": 31.0, "S": 40.0, "Te": 29.0}, "method": "One cell of this glass, which learned potentials quenched from the melt and DFT then relaxed. One cell's values scatter about the glass's. The melts were cooled under a load, which was chosen to bring six trial glasses near their measured densities. So fast a quench leaves more disorder than a real glass has, and the composition may really crystallise or unmix. VASP then calculated the cells in r²SCAN+rVV10 at one k-point, without spin. A cell counts as relaxed if no force is over 0.15 eV/Å. A learned potential proposes how the ions follow a strain or a field, and directions in which it slides are pinned. That can leave one cell's modulus a fifth too high. The moduli are Voigt's averages, an upper bound. Neighbours are counted within 0.4 Å of the sum of their covalent radii but not across four-membered rings, and their means are over the atoms. The mean bond length averages each kind of bond's median. The formation energy is from the elements' crystals and molecules, whose runs had their own cutoff and k-meshes, with no correction. The electrons' responses are plain r²SCAN's. The spectrum is of independent electrons on a finer mesh, with the empty bands raised by HSE06's shift. Tauc's line is fitted where α is 100,000 to 400,000 per cm. The index is at 1550 nm, from that spectrum alone. The index leaves out the defects' absorption, below the Tauc gap or under 0.25 eV in r²SCAN. A nearly gapless cell's index can be a fifth from the others'.", "check_against_measurements": {"summary": "Against measurements on chalcogenide films and glasses, this method's mean error, and its root-mean-square error in a change, were: density 3% low and 4% (32 cases, and 1 with no value); Young's modulus 14% low and 20% (32 cases); index 7% high and 11% (18 cases); dielectric constant κ 4% high and 24% (8 cases, and 2 with no value); Tauc gap 22% low and 29% (27 cases). Over amorphous materials of all sorts, they were 1% high and 2% for 50 bond lengths, and 1% high and 13% for 53 coordination numbers. Between like materials the Tauc gap did no better than predicting no change. There were too few cases to judge dielectric constant κ. No formation energy or thermal conductivity was compared.", "properties": {"density": {"bar": "met", "least_change_taken_as_resolved": "10%"}, "Young's modulus": {"bar": "missed, with an error in a change of 20%, against a bar of 13% and 44% for predicting no change", "least_change_taken_as_resolved": "22%"}, "refractive index": {"bar": "missed, with an error in a change of 11%, against a bar of 3.5% and 22% for predicting no change", "least_change_taken_as_resolved": "13%"}, "mean bond length": {"bar": "missed, with an error in a change of 2.7% among films, against a bar of 2% and 22% for predicting no change", "least_change_taken_as_resolved": "4%"}, "mean coordination number": {"bar": "missed, with an error in a change of 13% (15% among films), against a bar of 10% and 69% for predicting no change", "least_change_taken_as_resolved": "17%"}}, "failed": {"Tauc gap, between like materials": "an error in a change of 29%, against a bar of 9% and 24% for predicting no change"}}, "atoms_in_the_cell": {"Ge": 31, "S": 40, "Te": 29}, "density_g_per_cm3": 3.905, "youngs_modulus_gpa": 17.523, "mean_coordination": 2.64, "mean_bond_length_angstrom": 2.4, "formation_energy_ev_per_atom": -0.139, "bulk_modulus_gpa": 13.968, "shear_modulus_gpa": 6.787, "failures": [], "structure_from_the_learned_potential": {"cubic_cell_side_angstrom": 14.376, "positions_angstrom": {"Ge": [[12.253, 4.425, 0.997], [8.727, 12.714, 13.657], [2.964, 7.93, 0.235], [4.696, 0.569, 9.995], [6.75, 9.405, 10.358], [5.451, 3.161, 12.572], [10.625, 7.079, 2.495], [7.472, 13.851, 2.1], [13.621, 2.479, 9.759], [3.104, 1.184, 7.399], [12.231, 12.802, 12.122], [0.717, 13.753, 3.067], [3.506, 5.555, 12.508], [10.095, 3.95, 3.742], [1.436, 6.953, 11.756], [1.413, 10.418, 10.813], [8.807, 10.086, 2.882], [6.408, 7.814, 5.16], [1.598, 14.226, 8.992], [0.045, 11.02, 4.747], [3.569, 4.041, 5.066], [1.218, 13.19, 14.095], [3.192, 7.408, 3.694], [13.283, 9.979, 10.924], [0.135, 1.818, 0.806], [11.274, 2.833, 6.857], [8.463, 1.382, 5.434], [3.399, 10.678, 12.455], [6.392, 4.332, 5.964], [12.042, 1.852, 12.845], [11.939, 9.611, 4.348]], "S": [[7.839, 9.514, 4.824], [13.731, 9.686, 3.061], [3.219, 3.341, 12.254], [3.48, 5.79, 0.365], [2.306, 2.299, 5.651], [2.644, 8.951, 2.17], [2.814, 13.273, 3.429], [9.254, 14.343, 0.868], [4.453, 5.089, 6.854], [10.515, 11.242, 3.749], [12.441, 6.641, 1.295], [4.413, 2.375, 8.763], [2.741, 0.063, 10.943], [13.795, 0.331, 9.08], [9.104, 5.484, 2.483], [1.915, 0.929, 14.183], [5.514, 3.481, 4.107], [8.606, 2.344, 3.435], [0.026, 4.026, 0.466], [12.046, 11.683, 10.177], [10.263, 4.568, 5.867], [12.591, 0.792, 0.336], [12.098, 3.422, 2.976], [5.395, 7.12, 3.337], [7.434, 2.641, 7.021], [14.283, 12.552, 1.366], [1.03, 8.228, 13.584], [0.508, 1.583, 2.963], [13.954, 2.567, 11.948], [3.106, 11.996, 14.248], [13.723, 13.143, 4.699], [9.541, 8.642, 1.347], [12.956, 10.194, 6.28], [7.7, 6.17, 5.944], [10.416, 0.843, 6.337], [11.021, 0.268, 11.628], [2.001, 8.328, 10.018], [11.087, 7.584, 4.615], [4.489, 8.873, 13.292], [0.134, 12.916, 12.143]], "Te": [[5.258, 12.821, 8.402], [6.106, 5.688, 11.856], [10.653, 7.569, 8.315], [11.234, 11.5, 14.141], [2.465, 8.242, 6.078], [8.621, 8.842, 12.025], [7.99, 10.287, 8.19], [5.668, 11.568, 11.466], [7.781, 13.384, 4.678], [1.228, 4.091, 9.156], [5.25, 0.703, 1.439], [12.098, 8.935, 12.991], [13.331, 7.967, 9.08], [10.519, 3.839, 13.509], [5.011, 9.171, 7.002], [6.256, 3.137, 0.673], [7.125, 11.335, 1.254], [9.574, 6.656, 10.639], [5.541, 7.289, 9.356], [8.06, 12.978, 8.771], [13.658, 2.67, 6.013], [11.201, 3.368, 9.39], [6.598, 1.007, 11.622], [1.742, 11.633, 8.47], [2.637, 11.143, 4.801], [4.711, 14.09, 6.058], [14.249, 5.132, 7.021], [1.926, 5.174, 3.454], [13.207, 6.324, 11.401]]}}, "structure_relaxed_by_dft": {"cubic_cell_side_angstrom": 14.544, "positions_angstrom": {"Ge": [[12.409, 4.431, 1.072], [8.822, 12.874, 14.007], [2.979, 8.028, 0.031], [4.787, 0.475, 10.178], [6.917, 9.514, 10.464], [5.431, 3.239, 12.747], [10.826, 7.149, 2.492], [7.699, 13.995, 2.401], [13.909, 2.563, 9.913], [3.29, 1.014, 7.433], [12.439, 13.081, 12.329], [0.63, 13.988, 3.121], [3.38, 5.58, 12.354], [10.209, 4.045, 3.831], [1.298, 6.992, 11.755], [1.37, 10.425, 10.874], [8.967, 10.109, 2.926], [6.525, 7.776, 4.901], [1.656, 14.343, 9.014], [14.473, 11.272, 4.736], [3.654, 3.976, 5.191], [1.293, 13.428, 14.224], [3.353, 7.353, 3.493], [13.349, 10.166, 11.088], [0.207, 1.864, 0.806], [11.58, 3.061, 6.897], [8.693, 1.496, 5.639], [3.398, 10.868, 12.438], [6.46, 4.298, 6.074], [12.236, 1.903, 13.051], [12.098, 9.705, 4.361]], "S": [[8.227, 9.276, 4.848], [13.854, 9.903, 3.034], [3.1, 3.364, 12.391], [3.589, 5.912, 0.076], [2.393, 2.231, 5.769], [2.605, 8.884, 2.069], [2.654, 13.651, 3.9], [9.402, 14.488, 1.046], [4.524, 5.043, 6.972], [10.624, 11.322, 3.783], [12.588, 6.668, 1.212], [4.538, 2.235, 8.853], [2.743, 14.543, 10.982], [14.03, 0.446, 9.142], [9.261, 5.579, 2.523], [2.018, 0.99, 14.385], [5.595, 3.399, 4.244], [8.661, 2.456, 3.613], [0.022, 4.075, 0.502], [12.193, 11.978, 10.416], [10.401, 4.724, 5.952], [12.84, 0.81, 0.359], [12.218, 3.464, 3.079], [5.552, 7.074, 3.045], [7.622, 2.727, 7.212], [0.046, 12.725, 1.373], [1.017, 8.33, 13.597], [0.518, 1.658, 2.989], [14.109, 2.688, 12.132], [3.135, 12.179, 14.27], [13.654, 13.355, 4.613], [9.795, 8.757, 1.346], [13.091, 10.348, 6.274], [7.728, 6.131, 5.828], [10.744, 1.052, 6.389], [11.181, 0.35, 11.851], [2.032, 8.392, 10.102], [11.374, 7.624, 4.604], [4.502, 9.135, 13.39], [0.15, 13.184, 12.299]], "Te": [[5.609, 12.913, 8.556], [5.773, 5.694, 11.151], [9.239, 7.32, 8.707], [11.476, 11.793, 14.386], [2.756, 8.223, 5.902], [8.203, 8.676, 12.566], [8.857, 10.128, 8.777], [5.832, 11.687, 11.554], [8.177, 13.565, 5.014], [1.419, 4.099, 9.351], [5.364, 0.456, 1.754], [12.201, 9.257, 13.262], [12.902, 8.279, 9.339], [10.623, 3.77, 13.83], [5.138, 9.553, 6.148], [5.912, 2.957, 0.831], [7.252, 11.463, 1.49], [9.492, 6.563, 11.355], [5.421, 7.747, 9.299], [8.298, 13.326, 8.729], [13.978, 2.977, 6.053], [11.525, 3.522, 9.446], [6.333, 0.785, 12.155], [1.702, 11.738, 8.55], [2.523, 11.329, 4.731], [5.028, 14.195, 6.112], [0.038, 5.318, 7.315], [2.096, 5.089, 3.439], [13.058, 6.637, 11.503]]}}, "run_times": ["melt and quench on a learned NEP in LAMMPS, and an anneal on PET-MAD-S 1.6, 6 runs (100 atoms): 1,117 to 1,717 s each on 4 vCPUs (AMD EPYC).", "r²SCAN+rVV10 relaxation in VASP, 6 runs (100 atoms): 668 to 3,524 s each on 16 vCPUs (AMD EPYC, Intel Xeon).", "r²SCAN response to a field in VASP, 4 runs (100 atoms): 1,478 to 2,640 s each on 16 vCPUs (AMD EPYC, Intel Xeon).", "r²SCAN+rVV10 force constants in VASP, 4 runs (100 atoms): 666 to 853 s each on 16 vCPUs (AMD EPYC, Intel Xeon).", "r²SCAN+rVV10 elastic constants in VASP, 6 runs (100 atoms): 1,147 to 1,597 s each on 16 vCPUs (AMD EPYC, Intel Xeon).", "HSE06 levels in VASP, 4 runs (100 atoms): 209 to 399 s each on 16 vCPUs (AMD EPYC).", "r²SCAN optical spectrum in VASP, 4 runs (100 atoms): 519 to 644 s each on 16 vCPUs (AMD EPYC, Intel Xeon)."]}